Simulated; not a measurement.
{"formula": "Li2CuNbS4", "space_group": "Pmn2_1", "property": "effective masses", "method": {"name": "r²SCAN without spin–orbit coupling or phonons, as the bare bands' conductivity masses, averaged over each edge's carriers at 300 K", "program": "The DFT code and BoltzTraP2 26.3.1", "known_error": "We have no test on bands as narrow as its holes', whose masses depend strongly on the functional, and whose real carriers often hop as small polarons, while in our tests the electrons' masses of 12 semiconductors were 8% off HSE06's."}, "notes": ["A carrier's mass is the harmonic mean over directions.", "The distance to the next band is the least at one k-point, among the states within 0.1 eV of the edge.", "Coordinates of k are in the reciprocal axes of the conventional cell.", "The remaining notes are on the crystal's structure and ground state.", "r²SCAN puts Cu's and Ag's filled d levels too high, so such a compound's gap is typically 0.6 to 1.1 eV too narrow, and can close."], "caution": "Some of these results are doubtful; see the notes after them.", "structure": {"cell": {"a": 7.624, "b": 6.822, "c": 6.341}, "sites": [["Li", "4b", 0.25, 0.1687, 0], ["Cu", "2a", 0, 0.3407, 0.4971], ["Nb", "2a", 0, 0.665, 0.002], ["S", "2a", 0, 0.3533, 0.1357], ["S", "2a", 0, 0.6514, 0.6424], ["S", "4b", 0.2486, 0.1768, 0.6107]], "relaxed_in": "r²SCAN", "starting_structure": "a calculated one from the Alexandria database"}, "values": {"electron_mass_mₑ": 2.1, "electron_masses_by_direction_mₑ": {"along c": 1.3, "along a": 2.1, "along b": 5.1}, "electron_density_of_states_mass_mₑ": 3.9, "effective_density_of_conduction_states_at_300_K_per_cm3": 1.9e+20, "conduction_bottom_at": "zone-boundary point k = (0, 0, 0.5)", "distance_to_the_next_conduction_band_eV": 0.0, "hole_mass_mₑ": 5.7, "hole_masses_by_direction_mₑ": {"along c": 4.3, "along a": 4.4, "along b": 15}, "hole_density_of_states_mass_mₑ": 12, "effective_density_of_valence_states_at_300_K_per_cm3": 1.1e+21, "valence_top_at": "near k = (0.17, 0.5, 0)", "distance_to_the_next_valence_band_eV": 0.0}, "ground_state": {"method": "r²SCAN", "program": "dft", "energy_above_hull_meV_per_atom": 35, "magnetic_order": "none"}, "notes_on_the_results": {"notes": ["Two bands meet at the conduction bottom, to within 5 meV.", "HSE06 puts the conduction bottom at zone-boundary point k = (0, 0.5, 0), so the electrons' masses may differ from these.", "HSE06 puts the valence top at zone-boundary point k = (0, 0.5, 0), so the holes' masses may differ from these."]}, "run_times": {"this_property": ["r²SCAN single point with band energies, 6 runs (16 atoms, 36 k-points): from 11 s (bands at 112 k-points) to 48 s (bands at 320 k-points) on 16 vCPUs, summing to 2.5 min.", "r²SCAN single point with band energies (16 atoms, 36 k-points, bands at 2 k-points): 15 s on 4 vCPUs (Intel Xeon).", "BoltzTraP2, band interpolation and Boltzmann transport (16 atoms, 10 bands, 601 irreducible k-points): 13 s on 4 vCPUs (AMD EPYC).", "Together these used 42 vCPU-minutes."]}}